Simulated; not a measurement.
{"formula": "ThPuP2", "space_group": "R-3m", "property": "Bader charges", "method": {"name": "r²SCAN, with Bader's analysis of the density", "program": "our DFT code", "known_error": "In our tests on over 100 crystals, our DFT code's and VASP's mean charges of an element differed by 0.01 e in the median, and by about 0.3 e at most, in perchlorates, where our DFT code's match a calculation with all the electrons."}, "notes": ["A Bader charge is not an oxidation state: in a salt it's usually smaller, and in an alloy it also counts how the atoms share the space.", "Our own script averages the atoms' charges, and gives any maximum of the density on a bond between two like atoms of a non-metal or metalloid to those atoms.", "Electrons between the atoms, as in an electride, count as an atom's unless the density has a maximum there.", "The values leave out spin–orbit coupling.", "The remaining notes are on the crystal's structure and ground state.", "A partly filled 5f shell has several states in r²SCAN, and a calculation can end in one that is up to 0.1 eV per atom above the lowest, with another gap and another ranking of the magnetic orders. In our tests, r²SCAN's volumes for metals with moments on plutonium ran from 6% too small to 10% too large.", "The ground state's moments on plutonium are the spins alone, without the orbital moments that spin–orbit coupling brings. The real moments on plutonium, and their order, may be quite different, and in many such metals they vanish.", "DFT can miss strong correlation in the 5f bands of plutonium, so the real states at the Fermi level may be quite different.", "r²SCAN can give a metal moments that are too large, or that the real one lacks, and can choose the wrong order."], "structure": {"cell": {"a": 4.109, "c": 20.099}, "sites": [["Th", "3a", 0, 0, 0], ["Pu", "3b", 0, 0, 0.5], ["P", "6c", 0, 0, 0.2487]], "relaxed_in": "r²SCAN", "starting_structure": "a calculated one from the Alexandria database"}, "values": {"mean_charges_e": {"Th": 1.96, "Pu": 1.5, "P": -1.73}, "mean_basin_volumes_Å3": {"Th": 22.4, "Pu": 21.2, "P": 27.2}}, "ground_state": {"method": "r²SCAN", "program": "our DFT code", "energy_above_hull_meV_per_atom": 0, "magnetic_order": "antiferromagnetic"}, "run_times": {"this_property": ["Our DFT code, r²SCAN single point with Bader charges (8 atoms, 432 k-points, spin-polarised): 58 s on 4 vCPUs (Intel Xeon)."]}}